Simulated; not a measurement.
{"formula": "BaYAgSe3", "space_group": "P2_1/m", "property": "Bader charges", "method": {"name": "r²SCAN+rVV10, with Bader's analysis of the density", "program": "our DFT code", "known_error": "In our tests on over 100 crystals, our DFT code's and VASP's mean charges of an element differed by 0.01 e in the median, and by about 0.3 e at most, in perchlorates, where our DFT code's match a calculation with all the electrons."}, "notes": ["Sites are numbered by element in the order of the structure's list, and are given only where an element's atoms differ by 0.05 e or more.", "A Bader charge is not an oxidation state: in a salt it's usually smaller, and in an alloy it also counts how the atoms share the space.", "Our own script averages the atoms' charges, and gives any maximum of the density on a bond between two like atoms of a non-metal or metalloid to those atoms.", "The remaining notes are on the crystal's structure and ground state.", "r²SCAN+rVV10 puts Cu's and Ag's filled d levels too high, so such a compound's gap is typically 0.6 to 1.1 eV too narrow, and can close."], "structure": {"cell": {"a": 8.602, "b": 4.232, "c": 9.459, "beta": 105.95}, "sites": [["Ag", "2e", 0.0858, 0.25, 0.0883], ["Ba", "2e", 0.207, 0.25, 0.7493], ["Y", "2e", 0.6787, 0.25, 0.6587], ["Se", "2e", 0.1033, 0.25, 0.3721], ["Se", "2e", 0.5503, 0.25, 0.3448], ["Se", "2e", 0.7471, 0.25, 0.9718]], "relaxed_in": "r²SCAN+rVV10", "starting_structure": "a calculated one from the Alexandria database"}, "values": {"mean_charges_e": {"Ag": 0.15, "Ba": 1.46, "Y": 1.96, "Se": -1.19}, "charges_of_unlike_sites_e": {"Se1": -1.23, "Se2": -1.36, "Se3": -0.98}, "mean_basin_volumes_Å3": {"Ag": 19.6, "Ba": 27.2, "Y": 15.1, "Se": 34.5}}, "ground_state": {"method": "r²SCAN+rVV10", "program": "our DFT code", "energy_above_hull_meV_per_atom": 8, "magnetic_order": "none"}, "notes_on_the_results": {"notes": ["The remaining notes are on the crystal's structure and ground state.", "The crystal lies 8 meV per atom above another structure of this formula, a measured one (COD 1509225) in space group Cmcm."]}, "run_times": {"this_property": ["Our DFT code, r²SCAN+rVV10 single point with Bader charges (12 atoms, 120 k-points): 19 s on 16 vCPUs (AMD EPYC)."]}}